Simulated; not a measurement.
{"formula": "Cs2Ag2TiS4", "space_group": "P4_2/mcm", "property": "relaxed structure and ground state", "method": {"name": "BEEF-vdW", "program": "VASP 6.6.1", "in_general": "The crystal is relaxed with density functional theory in VASP, a plane-wave PAW code, using BEEF-vdW, a nonlocal van der Waals functional that was trained on molecules, solids and surfaces, with spin. DFT starts from a learned potential's guess (PET-MAD or PET-OMat) where that lies near the starting structure, and from the starting structure too where the guess goes far. A few collinear magnetic orders are tried wherever a moment survives, and the relaxation keeps the starting symmetry unless such an order lowers it. All this is at 0 K, for perfectly ordered crystals, without zero-point energy, spin–orbit coupling or a Hubbard U. VASP gives the energies, forces and stresses, and our own optimiser moves the atoms and the cell, with the stress corrected for the finite cutoff."}, "values": {"volume_Å3_per_atom": 29.87, "density_g_per_cm3": 4.06, "formation_energy_eV_per_atom": -1.055, "band_gap_eV": 1.76, "least_direct_gap_eV": 1.9, "magnetic_order": "none"}, "structure": {"cell": {"a": 6.18, "c": 14.075}, "sites": [["Cs", "4i", 0.2659, 0.2659, 0], ["Ag", "4e", 0, 0.5, 0.25], ["Ti", "2b", 0, 0, 0.25], ["S", "8o", 0.2105, 0.2105, 0.3489]], "relaxed_in": "BEEF-vdW", "starting_structure": "a measured one from the Crystallography Open Database", "before_relaxation": {"space_group": "P4_2/mcm", "cell": {"a": 6.024, "c": 13.566}, "sites": [["Cs", "4i", 0.2714, 0.2714, 0], ["Ag", "4e", 0, 0.5, 0.25], ["Ti", "2b", 0, 0, 0.25], ["S", "8o", 0.2148, 0.2148, 0.3519]]}}, "measured": ["Measured at 153 K: a = 6.024 Å and c = 13.566 Å (Huang and Ibers, Inorganic Chemistry, 2001; COD 4319682). The relaxed volume is 9.2% larger. In the measured cell, the relaxed fractional coordinates put every atom within 0.06 Å of its measured place."], "notes_on_the_results": {"notes": ["Relaxed Cs₂Ag₂TiS₄: space group P4_2/mcm, 18 atoms in the primitive cell, 29.87 Å³ per atom, 4.06 g/cm³", "Neighbours: Cs has 8 S (4 at 3.65 and 4 at 3.89 Å) [CsS₈ cube]. Ag has 4 S at 2.61 Å and 2 Ti at 3.09 Å [AgS₄ tetrahedron, angles 94 to 120°]. Ti has 4 S at 2.31 Å and 4 Ag at 3.09 Å [TiS₄ tetrahedron]. S has 1 Ti at 2.31 Å, 2 Ag at 2.61 Å and 4 Cs (2 at 3.65 and 2 at 3.89 Å).", "Formation energy: −1.055 eV per atom, from bcc Cs (space group Im-3m), fcc Ag (space group Fm-3m), hcp Ti (space group P6_3/mmc) and orthorhombic S₈ (space group Fddd).", "Magnetism: no moments survive from a start with parallel spins.", "Band gap (BEEF-vdW): 1.76 eV, indirect, from M to Γ. The least direct gap is 1.90 eV, at M."]}, "run_times": {"this_calculation": ["VASP, BEEF-vdW single point, 2 runs (18 atoms): 1.8 min (18 k-points, spin-polarised, light settings) and 1.9 min (75 k-points) on 32 vCPUs (AMD EPYC).", "The learned potential PET-OMat, finite-difference Hessian to precondition DFT's relaxation (18 atoms): 10 s on 4 vCPUs (AMD EPYC).", "VASP, BEEF-vdW relaxation (18 atoms, 18 k-points, 3 steps): 2.9 min on 32 vCPUs (AMD EPYC).", "VASP, BEEF-vdW single point with band energies (18 atoms, 16 k-points, bands at 41 k-points): 3.7 min on 32 vCPUs (AMD EPYC).", "Together these used 5.5 vCPU-hours."]}}